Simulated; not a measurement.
{"formula": "CuPdSbSe3", "space_group": "P2_12_12_1", "property": "band gap under pressure", "method": {"name": "r²SCAN, from cells of slightly less and more volume with the shape and atoms relaxed, at 0 K", "program": "dft", "known_error": "In our tests of r²SCAN on nine mostly stiff crystals without moments, the gap's dE/d ln V was on average 1.0 eV from the measured one and its dE/dP 7 meV per GPa, though a soft crystal's error per GPa can be many times that."}, "notes": ["The slopes leave out spin–orbit coupling, which can change them.", "The remaining notes are on the crystal's structure and ground state.", "r²SCAN puts Cu's and Ag's filled d levels too high, so such a compound's gap is typically 0.6 to 1.1 eV too narrow, and can close."], "structure": {"cell": {"a": 5.195, "b": 7.931, "c": 13.363}, "sites": [["Cu", "4a", 0.0316, 0.1141, 0.4377], ["Pd", "4a", 0.009, 0.6344, 0.7503], ["Sb", "4a", 0.0531, 0.1247, 0.1314], ["Se", "4a", 0.2192, 0.1339, 0.9138], ["Se", "4a", 0.2316, 0.6303, 0.9155], ["Se", "4a", 0.2504, 0.6183, 0.2039]], "relaxed_in": "r²SCAN", "starting_structure": "a calculated one from the Open Quantum Materials Database"}, "values": {"gap_slope_with_pressure_meV_per_GPa": -29.3, "gap_slope_with_log_volume_eV": 1.13, "least_direct_gap_slope_with_log_volume_eV": 1.38, "hydrostatic_bulk_modulus_GPa": 38.6}, "ground_state": {"method": "r²SCAN", "program": "dft", "energy_above_hull_meV_per_atom": 0, "band_gap_eV": 0.52, "band_gap_with_spin_orbit_eV": 0.49, "magnetic_order": "none"}, "notes_on_the_results": {"notes": ["With 2% less and more volume (steps of 0.02 in ln V), and the shape and atoms relaxed, the pressure changes by +0.83 and −0.72 GPa, which is a bulk modulus of 38.6 GPa. Each 1% of volume changes a by 0.68%, b by 0.13% and c by 0.19%.", "The r²SCAN gap changes by −23 meV when squeezed and by +23 meV when stretched, so dE/d ln V is 1.13 eV and dE/dP is −29.3 meV per GPa.", "The least direct gap changes by −28 meV when squeezed and by +28 meV when stretched, so its dE/d ln V is 1.38 eV and its dE/dP is −35.7 meV per GPa."]}, "run_times": {"this_property": ["r²SCAN relaxation in a fixed cell, 6 runs (24 atoms, 105 k-points): from 46 s (1 step) to 4.7 min (7 steps) on 16 vCPUs (Intel Xeon), summing to 14 min.", "r²SCAN single point with band energies, 3 runs (24 atoms, 40 k-points, bands at 31 k-points): 38 to 46 s each on 16 vCPUs (Intel Xeon), summing to 2.1 min.", "Together these used 4.3 vCPU-hours."]}}